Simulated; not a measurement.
{"formula": "Y2MgAg4Al3", "space_group": "P-4m2", "property": "relaxed structure and formation energy", "method": {"name": "r²SCAN", "program": "dft", "known_error": "On alloys and other crystals with few anions or none in our tests, it missed measured formation enthalpies by 0.05 eV per atom and volumes by 1.5% on average. Its competing phases and elements may have used any of our builds. Put on one zero, their energies agreed within 0.13 meV per atom in nine of ten, but about one magnetic run in fifty ended in another state."}, "notes": ["A learned potential took the relaxation's first steps, and DFT finished it. No distortion of lower symmetry was looked for, except any that an order of spins or orbitals brings, so the crystal may be unstable against one.", "The hull is built from a list of measured and predicted phases of these elements, in the same method. Most of those were relaxed by a learned potential and then loosely by DFT, which in a few left the potential's cell as it was.", "In our tests the cohesive energies of 22 transition metals missed by 0.4 eV per atom on average, and a compound carries its elements' errors in proportion.", "The states at the Fermi level are averaged over about 0.1 eV.", "A label such as Ag1 counts that element's sites, in the structure's order.", "The formation energy is relative to hcp Y (ferromagnetic in r²SCAN, unlike the real metal; the moments lower that metal by about 40 meV per Y atom), hcp Mg, fcc Ag and fcc Al.", "Our list of phases has no other structure of this formula, so none was compared."], "structure": {"cell": {"a": 4.298, "c": 11.047}, "sites": [["Y", "2g", 0, 0.5, 0.2596], ["Mg", "1a", 0, 0, 0], ["Ag", "1c", 0.5, 0.5, 0.5], ["Ag", "1d", 0, 0, 0.5], ["Ag", "2g", 0, 0.5, 0.8571], ["Al", "1b", 0.5, 0.5, 0], ["Al", "2g", 0, 0.5, 0.6316]], "relaxed_in": "r²SCAN", "before_relaxation": {"source": "a calculated one from the Alexandria database", "space_group": "P-4m2", "cell": {"a": 4.271, "c": 11.384}, "sites": [["Y", "2g", 0, 0.5, 0.2609], ["Mg", "1a", 0, 0, 0], ["Ag", "1c", 0.5, 0.5, 0.5], ["Ag", "1d", 0, 0, 0.5], ["Ag", "2g", 0, 0.5, 0.8539], ["Al", "1b", 0.5, 0.5, 0], ["Al", "2g", 0, 0.5, 0.6325]]}}, "values": {"formation_energy_eV_per_atom": -0.298, "energy_above_hull_meV_per_atom": 98, "cohesive_energy_eV_per_atom": 3.52, "band_gap_eV": 0.0, "states_at_fermi_level_per_eV_per_atom": 0.61, "unenhanced_sommerfeld_coefficient_mJ_per_K2_per_mol_of_atoms": 1.45, "density_g_per_cm3": 5.81, "volume_Å3_per_atom": 20.41, "magnetic_order": "none", "dimensions_of_bonding": 3, "is_polar": false, "nearest_neighbours_Å": {"Ag–Al": 2.49, "Mg–Ag": 2.67, "Y–Al": 3.27}, "neighbours": {"Y": "6 Al (4 at 3.27 and 2 at 3.58 Å), 8 Ag (4 at 3.30 and 4 at 3.42 Å) and 2 Mg at 3.58 Å", "Mg": "4 Ag at 2.67 Å, 4 Al at 3.04 Å and 4 Y at 3.58 Å [distorted cuboctahedron]", "Ag1 and Ag2": "4 Al at 2.59 Å, 4 Ag at 3.04 Å and 4 Y at 3.42 Å [distorted cuboctahedron]", "Ag3": "3 Al (1 at 2.49 and 2 at 2.67 Å), 2 Mg at 2.67 Å and 4 Y at 3.30 Å", "Al1": "4 Ag at 2.67 Å, 4 Mg at 3.04 Å and 4 Y at 3.58 Å [distorted cuboctahedron]", "Al2": "5 Ag (1 at 2.49 and 4 at 2.59 Å) and 4 Y at 3.27 Å"}, "lowest_mixture_of_other_formulas": [{"formula": "Y2Ag4Al3", "space_group": "C2/m", "share_of_atoms": 0.6, "formation_energy_eV_per_atom": -0.415, "structure_is_from": "our own calculations"}, {"formula": "MgAg", "space_group": "Pm-3m", "share_of_atoms": 0.2, "formation_energy_eV_per_atom": -0.211, "structure_is_from": "the Materials Project"}, {"formula": "YAl2", "space_group": "Fd-3m", "share_of_atoms": 0.1, "formation_energy_eV_per_atom": -0.581, "structure_is_from": "the Materials Project"}, {"formula": "YAgAl", "space_group": "Imm2", "share_of_atoms": 0.1, "formation_energy_eV_per_atom": -0.469, "structure_is_by_analogy": true}], "energy_above_that_mixture_meV_per_atom": 98}, "notes_on_the_results": {"notes": ["No lower state came from starting with parallel or opposed spins."]}, "run_times": {"relaxation_and_ground_state": ["The learned potential PET-MAD, first guess at the structure, which DFT may not use (10 atoms): 15 s on 4 vCPUs (AMD EPYC).", "r²SCAN single point, 9 runs: from 8 s (10 atoms, 144 k-points, light settings) to 45 s (20 atoms, 72 k-points, spin-polarised, light settings) on 4 vCPUs, summing to 3.6 min.", "r²SCAN single point, 2 runs (20 atoms, 72 k-points, spin-polarised, light settings): 14 to 20 s each on 16 vCPUs (AMD EPYC).", "r²SCAN relaxation, 2 runs (10 atoms, 5 steps): 12 s (196 k-points) and 13 s (432 k-points) on 16 vCPUs (AMD EPYC).", "r²SCAN single point with band energies (10 atoms, 256 k-points, bands at 121 k-points): 10 s on 16 vCPUs (AMD EPYC).", "Together these used 34 vCPU-minutes."]}}